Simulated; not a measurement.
{"formula": "KI", "space_group": "Fm-3m", "property": "relaxed structure and ground state", "method": {"name": "revPBE+D3", "program": "dft", "in_general": "The crystal is relaxed with density functional theory in a plane-wave PAW code, using revPBE+D3, with spin. That is revPBE, a GGA functional, with the D3(BJ) correction for dispersion forces. DFT starts from a learned potential's guess (PET-MAD or PET-OMat) where that lies near the starting structure, and from the starting structure too where the guess goes far. A few collinear magnetic orders are tried wherever a moment survives, and the relaxation keeps the starting symmetry unless such an order lowers it. All this is at 0 K, for perfectly ordered crystals, without zero-point energy, spin–orbit coupling or a Hubbard U.", "caveats": ["Spin–orbit coupling, which is left out, may narrow this gap. In our tests on 207 iodides, pooled over methods from PBE and r²SCAN to hybrids and G₀W₀, it took 0.2 eV off the gap in the median, and up to 0.5."]}, "values": {"volume_Å3_per_atom": 43.58, "density_g_per_cm3": 3.16, "formation_energy_eV_per_atom": -1.538, "band_gap_eV": 4.25, "least_direct_gap_eV": 4.25, "magnetic_order": "none"}, "structure": {"cell": {"a": 7.038}, "sites": [["K", "4a", 0, 0, 0], ["I", "4b", 0.5, 0.5, 0.5]], "relaxed_in": "revPBE+D3", "starting_structure": "a measured one from the Crystallography Open Database", "before_relaxation": {"space_group": "Fm-3m", "cell": {"a": 7.049}, "sites": [["K", "4a", 0, 0, 0], ["I", "4b", 0.5, 0.5, 0.5]]}}, "measured": ["Measured at an unlisted temperature: a = 7.066 Å (Wyckoff, Crystal Structures, volume 1, 1963; COD 9008654). The relaxed volume is 1.2% smaller.", "The calculation began from the structure of COD 9009735 (the Crystallography Open Database).", "That cell is probably in kX units, and so 0.2% too short, which makes its volume 0.6% too small."], "notes_on_the_results": {"notes": ["Relaxed KI: space group Fm-3m, 2 atoms in the primitive cell, 43.58 Å³ per atom, 3.16 g/cm³", "Neighbours: K has 6 I at 3.52 Å [KI₆ octahedron]. I has 6 K at 3.52 Å.", "Formation energy: −1.538 eV per atom, from bcc K (space group Im-3m) and solid I₂ (space group Cmce).", "Magnetism: no moments survive from a start with parallel spins.", "Band gap (revPBE+D3): 4.25 eV, direct, at Γ. Spin–orbit coupling, which is left out, may narrow this gap. In our tests on 207 iodides, pooled over methods from PBE and r²SCAN to hybrids and G₀W₀, it took 0.2 eV off the gap in the median, and up to 0.5."]}, "run_times": {"this_calculation": ["revPBE+D3 single point (2 atoms, 5×5×5 k-mesh, spin-polarised): 2 s on 4 vCPUs (Intel Xeon).", "revPBE+D3 relaxation, 2 runs (2 atoms): 2 s (5×5×5 k-mesh, 4 steps) and 2 s (432 k-points, 2 steps) on 4 vCPUs (Intel Xeon).", "revPBE+D3 single point with band energies, 2 runs (2 atoms, 5×5×5 k-mesh): 1 s (bands at 47 k-points) and 1 s (bands at 2 k-points) on 4 vCPUs (Intel Xeon).", "s-dftd3, D3 dispersion energies at several volumes (2 atoms): 1 s on 4 vCPUs (AMD EPYC).", "Together these used 36 vCPU-seconds."]}}